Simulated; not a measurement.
{"formula": "Au3In2Ga", "space_group": "C2/c", "property": "relaxed structure and formation energy", "method": {"name": "r²SCAN", "program": "dft", "known_error": "On alloys and other crystals with few anions or none in our tests, it missed measured formation enthalpies by 0.05 eV per atom and volumes by 1.5% on average. Its competing phases and elements may have used any of our builds. Put on one zero, their energies agreed within 0.13 meV per atom in nine of ten, but about one magnetic run in fifty ended in another state."}, "notes": ["The values with spin–orbit coupling rest on a further run, with no atom moved. All the others leave it out.", "The hull is built from a list of measured and predicted phases of these elements, in the same method. Most of those were relaxed by a learned potential and then loosely by DFT, which in a few left the potential's cell as it was.", "In our tests the cohesive energies of 22 transition metals missed by 0.4 eV per atom on average, and a compound carries its elements' errors in proportion.", "The states at the Fermi level are averaged over about 0.1 eV.", "A label such as Au1 counts that element's sites, in the structure's order.", "The formation energy is relative to fcc Au, tetragonal In and α-Ga."], "values": {"formation_energy_eV_per_atom": -0.2, "energy_above_hull_meV_per_atom": 60, "cohesive_energy_eV_per_atom": 3.18, "band_gap_eV": 0.0, "states_at_fermi_level_per_eV_per_atom": 0.39, "unenhanced_sommerfeld_coefficient_mJ_per_K2_per_mol_of_atoms": 0.91, "density_g_per_cm3": 11.72, "volume_Å3_per_atom": 21.02, "magnetic_order": "none", "formation_energy_with_spin_orbit_eV_per_atom": -0.199, "band_gap_with_spin_orbit_eV": 0.0, "states_at_fermi_level_with_spin_orbit_per_eV_per_atom": 0.39, "dimensions_of_bonding": 3, "is_polar": false, "nearest_neighbours_Å": {"Au–Ga": 2.59, "Au–In": 2.81}, "neighbours": {"Au1": "2 Ga at 2.59 Å and 4 In (2 at 2.81 and 2 at 2.89 Å)", "Au2": "2 Ga at 2.67 and 2.71 Å, 4 In at 2.81 to 2.93 Å and 2 Au at 2.93 and 3.32 Å", "In1": "6 Au (4 at 2.81 and 2 at 2.93 Å) and 1 In at 3.55 Å", "In2": "6 Au (2 at 2.87, 2 at 2.89 and 2 at 2.92 Å) and 1 In at 3.55 Å", "Ga": "6 Au (2 at 2.59, 2 at 2.67 and 2 at 2.71 Å) [octahedron, angles 67 to 102°]"}, "shortest_distances_of_other_pairs_Å": {"In–Ga": 3.57}, "lowest_mixture_of_other_formulas": [{"formula": "AuIn", "space_group": "Cmcm", "share_of_atoms": 0.667, "formation_energy_eV_per_atom": -0.28, "structure_is_from": "our own calculations"}, {"formula": "AuGa", "space_group": "Pnma", "share_of_atoms": 0.333, "formation_energy_eV_per_atom": -0.219, "structure_is_from": "the Materials Project"}], "energy_above_that_mixture_meV_per_atom": 60}, "structure": {"cell": {"a": 6.557, "b": 12.377, "c": 6.763, "beta": 113.18}, "sites": [["Au", "4c", 0.25, 0.25, 0], ["Au", "8f", 0.1869, 0.0776, 0.4596], ["In", "4e", 0, 0.283, 0.25], ["In", "4e", 0, 0.5696, 0.25], ["Ga", "4e", 0, 0.8972, 0.25]], "relaxed_in": "r²SCAN", "before_relaxation": {"source": "a calculated one from the Alexandria database", "space_group": "C2/c", "cell": {"a": 6.677, "b": 13.001, "c": 6.698, "beta": 115.55}, "sites": [["Au", "4c", 0.25, 0.25, 0], ["Au", "8f", 0.1926, 0.0773, 0.4634], ["In", "4e", 0, 0.2775, 0.25], ["In", "4e", 0, 0.5716, 0.25], ["Ga", "4e", 0, 0.9001, 0.25]]}}, "notes_on_the_results": {"notes": ["DFT reaches this structure both by itself and after a learned potential has taken the relaxation's first steps. No distortion of lower symmetry was looked for, except any that an order of spins or orbitals brings, so the crystal may be unstable against one.", "Another structure of this formula, one from Alexandria in space group Cmcm, lies 50 meV per atom below the crystal. That structure has a formation energy of −0.250 eV per atom and 20.8 Å³ per atom, and is listed with 12 atoms in its primitive cell. On its own mesh of k-points, that structure's gap is zero in r²SCAN.", "No lower state came from starting with parallel spins."]}, "run_times": {"relaxation_and_ground_state": ["The learned potential PET-MAD, first guess at the structure, which DFT may not use (12 atoms): 16 s on 4 vCPUs (AMD EPYC).", "r²SCAN single point, 3 runs (12 atoms): from 23 s (135 k-points, light settings) to 28 s (36 k-points, spin-polarised) on 4 vCPUs (Intel Xeon), summing to 77 s.", "r²SCAN single point, 3 runs (12 atoms): from 19 s (135 k-points, spin-polarised, light settings) to 26 s (360 k-points) on 16 vCPUs (Intel Xeon), summing to 70 s.", "r²SCAN relaxation, 5 runs (12 atoms): from 8 s (4×4×4 k-mesh, 4 steps) to 50 s (360 k-points, 6 steps) on 16 vCPUs (Intel Xeon), summing to 2.7 min.", "r²SCAN single point with band energies (12 atoms, 192 k-points, bands at 282 k-points): 34 s on 16 vCPUs (Intel Xeon).", "r²SCAN single point with density of states (12 atoms, 80 k-points, 640-point k-mesh for the density of states): 28 s on 16 vCPUs (Intel Xeon).", "r²SCAN+SOC single point with density of states (12 atoms, 80 k-points, 640-point k-mesh for the density of states): 80 s on 16 vCPUs (Intel Xeon).", "Together these used 1.8 vCPU-hours."]}}